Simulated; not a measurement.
{"material": "amorphous Cu₅₇Y₄₃", "nominal_atomic_percent": {"Cu": 57.0, "Y": 43.0}, "how_its_cells_were_made": "The learned potential PET-MAD-S 1.6 cooled 6 melts of about 100 atoms (starting temperature 1500 to 1700 K) at 12 to 14 K/ps, with its pressure corrected to DFT's, to 45% of their starting temperature, and then to 300 K in a few ps. VASP, in r²SCAN at one k-point, without spin, then relaxed each glass's atoms and volume at 0 K. So fast a quench leaves more disorder than a real glass has, and the composition may really crystallise or unmix.", "cell": "Number 3 of 6. One cell's values scatter about the glass's.", "atoms_in_the_cell": {"Cu": 57, "Y": 43}, "structure": {"method": "A learned potential's quench, relaxed in r²SCAN by VASP.", "cubic_cell_side_angstrom": 12.631, "positions_angstrom": {"Cu": [[4.77, 5.78, 4.74], [2.52, 10.01, 10.51], [8.72, 0.72, 2.44], [0.8, 10.14, 5.38], [2.78, 4.4, 0.33], [1.35, 12.09, 9.4], [9.22, 2.04, 9.55], [5.95, 5.45, 7.01], [8.35, 9.1, 9.39], [10.73, 5.78, 0.66], [1.75, 8.17, 1.71], [5.09, 11.82, 7.96], [5.23, 5.68, 9.42], [10.05, 4.03, 8.3], [1.45, 7.89, 9.73], [10.63, 6.15, 3.15], [9.93, 10.92, 10.94], [1.97, 0.05, 5.28], [7.33, 0.56, 4.42], [8.56, 5.61, 12.0], [1.26, 1.61, 3.42], [5.83, 12.34, 0.25], [6.94, 10.55, 6.92], [8.13, 4.08, 6.82], [3.65, 1.36, 3.69], [10.27, 8.06, 8.33], [1.5, 4.09, 7.29], [1.96, 1.42, 10.58], [7.8, 3.43, 11.12], [0.22, 0.41, 1.4], [0.47, 6.39, 3.27], [6.63, 0.56, 6.75], [5.81, 7.82, 0.69], [0.76, 3.21, 11.72], [8.45, 2.79, 4.35], [5.75, 1.96, 11.75], [6.21, 4.87, 2.76], [6.06, 7.51, 3.15], [8.18, 8.57, 4.31], [4.52, 12.06, 2.3], [8.44, 8.53, 6.83], [1.9, 11.94, 12.15], [4.03, 3.98, 7.41], [11.63, 11.0, 3.96], [4.02, 3.61, 2.49], [9.77, 10.48, 7.86], [9.81, 6.13, 6.94], [0.76, 8.3, 7.2], [6.95, 7.38, 11.18], [11.63, 7.81, 1.47], [0.05, 9.06, 3.15], [10.52, 12.59, 9.01], [0.66, 6.12, 5.91], [10.73, 1.64, 0.97], [4.38, 9.44, 3.23], [10.16, 9.13, 3.04], [0.49, 2.1, 5.8]], "Y": [[6.17, 1.88, 2.13], [9.1, 3.83, 1.85], [8.43, 7.37, 1.66], [12.27, 6.01, 8.65], [2.96, 1.58, 0.8], [7.29, 10.03, 11.91], [11.18, 8.21, 5.48], [9.28, 1.57, 6.78], [3.94, 9.91, 0.52], [5.8, 4.86, 12.4], [1.84, 11.29, 2.89], [5.75, 8.25, 5.78], [11.99, 0.41, 11.37], [5.54, 9.06, 9.11], [11.15, 1.17, 3.73], [3.73, 7.3, 11.22], [2.36, 8.03, 4.64], [8.02, 5.81, 4.74], [2.7, 10.29, 7.56], [10.13, 7.94, 11.32], [6.3, 2.74, 8.86], [0.75, 6.25, 12.17], [3.69, 6.34, 2.07], [10.3, 11.19, 1.24], [5.73, 3.04, 5.29], [0.44, 9.68, 12.54], [11.26, 4.27, 5.32], [3.09, 6.57, 7.7], [12.19, 9.92, 9.26], [8.01, 6.02, 9.04], [10.63, 3.85, 11.24], [4.24, 12.33, 10.56], [9.07, 11.11, 5.19], [0.18, 3.76, 1.85], [2.9, 4.0, 10.13], [2.33, 4.07, 4.68], [12.21, 12.12, 6.74], [7.75, 12.02, 9.17], [8.43, 0.89, 12.16], [12.43, 2.38, 8.62], [6.98, 10.56, 2.58], [2.99, 1.33, 7.56], [4.8, 11.76, 5.09]]}}, "density": {"method": "The volume that VASP's r²SCAN gave after the learned potential's quench.", "known_error": "Against 31 measured amorphous metals it was 3% high on average, and its root-mean-square error in a change was 9%.", "g_per_cm3": 6.13}, "resistivity": {"method": "Calculated by the Kubo–Greenwood formula, in r²SCAN without spin, by our plane-wave PAW DFT code, at 500 eV on a shifted 3×3×3 mesh. The formula's delta function is broadened to a half-width of 0.1 eV at 1/e of its height. The conductivity is averaged over the axes. The structure is VASP's relaxed one, with no thermal motion, so the temperature enters only by the Fermi function. Spin–orbit coupling, localisation beyond the cell, and a real sample's impurities, voids and surfaces are left out.", "known_error": "It narrowly missed our bar on 93 measured amorphous metals with under 40% of Mn, Fe and Co. It was about 10% low on average, and the root-mean-square error of the logarithm was 26% (32% among films), against 53% for one constant. By a split made afterwards, the 71 that are based on transition metals give 21% against 28%, with 83% of clearly different pairs in the right order, where our bar is 85%. All ten that measure over 300 µΩ cm came out at 0.4 to 0.7 of that. Only one of the 93 held nitrogen, and none was a boride or phosphide of an early transition metal.", "at_300_k_microohm_cm": 154.0, "at_other_broadenings_microohm_cm": {"0.05 eV": 157.0, "0.2 eV": 152.0, "0.4 eV": 156.0}, "notes_on_the_results": {"cautions": ["Among the checked alloys that were calculated at 100 to 200 µΩ cm, one constant did as well as this method (22%), so a small difference from another such alloy may not be real."]}}, "density_of_states": {"method": "Our sums over the same levels, in r²SCAN without spin, by our plane-wave PAW DFT code, each broadened by exp(−x²/s²) with s = 0.15 eV, and counting both spins.", "known_error": "It wasn't checked against measurements. A measured Sommerfeld coefficient is larger than the bare one, by the electrons' coupling to vibrations and spins.", "at_the_fermi_level_per_ev_and_atom": 0.74}, "run_times": ["r²SCAN ground state and Kubo–Greenwood sums in our DFT code (100 atoms): 357 s on 16 vCPUs (AMD EPYC)."]}